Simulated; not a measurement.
{"formula": "Dy(OH)3", "space_group": "P6_3/m", "property": "large polarons", "method": {"name": "r²SCAN, by Fröhlich's model and Feynman's solution of it, from the band masses, the Born charges and the vibrations at Γ", "program": "our DFT code", "known_error": "In our tests on six simple semiconductors and halides, the electrons' coupling lay within 20% of the value that follows from measurements in five (listed by Devreese, arXiv:cond-mat/0004497) and was half of it in CuCl (whose measured phonon we took from memory), and holes, edges of d or f bands and compounds of Pb, Bi or Po weren't tested; none of those tests used our PAW files with 4f in the core."}, "notes": ["With 4f held in the core, the band edges are those of the other electrons, and the real crystal may have a 4f level between them.", "Masses are in electron masses, at the polar phonons' energy from each band edge, and α is the Fröhlich coupling. The model leaves out short-range forces, which can trap a carrier whatever its α.", "The remaining notes are on the crystal's structure and ground state.", "Dy is calculated as trivalent, with its 4f electrons held in the core, so their moment and levels are left out. Its PAW file is pslibrary's, regenerated with an added f projector that was set by agreement with VASP.", "The gap in r²SCAN is usually too narrow, but the 4f levels that are left out, above all Pr's and Tb's, can really lie inside a wide gap, and make the real one narrower still."], "caution": "Some of these results are doubtful; see the notes after them.", "structure": {"cell": {"a": 6.253, "c": 3.527}, "sites": [["Dy", "2c", "1/3", "2/3", 0.25], ["O", "6h", 0.3955, 0.0837, 0.25], ["H", "6h", 0.2762, 0.1381, 0.25]], "relaxed_in": "r²SCAN", "starting_structure": "a measured one from the Crystallography Open Database"}, "values": {"electron_frohlich_coupling": 2.9, "electron_polaron_binding_meV": 185, "electron_polaron_mass_m_e": 1.1, "hole_frohlich_coupling": 4.27, "hole_polaron_binding_meV": 274, "hole_polaron_mass_m_e": null, "mean_longitudinal_polar_phonon_meV": 61}, "ground_state": {"method": "r²SCAN", "program": "our DFT code", "energy_above_hull_meV_per_atom": 0, "magnetic_order_without_4f_moments": "none"}, "notes_on_the_results": {"notes": ["ε∞ is 3.15 and ε₀ is too large to be sure of, and 1/ε∞ − 1/ε₀, as a mean over directions, is 0.253. The longitudinal polar modes that screen most lie between 42 and 97 meV.", "Electrons, at Γ: the conductivity mass is 0.59, and α uses ⟨√m⟩² = 0.57. Summed over the polar modes, α is 2.90, and with a mean phonon of 61 meV the length √(ħ/2mω) is 10.4 Å. The polaron is bound by 185 meV, and its mass is 1.1.", "Holes, at Γ: the conductivity mass is 1.2, and α uses ⟨√m⟩² = 1.3. Summed over the polar modes, α is 4.27, and with a mean phonon of 60 meV the length √(ħ/2mω) is 7.0 Å. The polaron is bound by 274 meV, and its mass is 4.3. With the band's anisotropy, the coupling adds to the polaron's mass, to first order, as α = 5.27 would in a round band. By direction and band, the masses run from about 0.52 to 2.1 or more, so one mass stands for them only roughly. The band is no ellipsoid, and by a rough estimate its warping could change the polaron's mass by over a fifth. So the polaron's mass counts as no value.", "Each band within 0.12 eV of an edge is calculated out to 0.4 Å⁻¹ from it, and interpolated smoothly between the calculated directions. The conductivity mass is from the carriers' mean squared speed in those bands, by Boltzmann's weights. Their kT is set to two fifths of the phonons' energy, so that a parabolic band's current would be carried at that energy.", "For the coupling and the range of masses, a band is taken as a parabola in each direction, which understates α and the polaron's mass where it flattens further out. Where it doesn't reach the phonons' energy, the parabola is fitted where it comes nearest to that, and is rough. In the coupling, a split-off band counts by its Boltzmann factor at 300 K, or is left out if it's over 0.04 eV away and flat in some direction. A polaron's mass is the conductivity mass times the factor that Feynman's whole solution gives for the ellipsoid that best fits its band.", "The remaining notes are on the crystal's structure and ground state.", "Learned potentials relaxed some other structures of this formula and put them higher, and DFT didn't calculate them, so one may still be lower."]}, "run_times": {"this_property": ["Our DFT code, r²SCAN DFPT Γ-point phonons, permittivity and Born charges with their ground state (14 atoms, 112 k-points): 70 s on 16 vCPUs (AMD EPYC).", "Our DFT code, r²SCAN single point with band energies (14 atoms, 112 k-points, bands at 49 k-points): 9 s on 4 vCPUs (AMD EPYC).", "Together these used 19 vCPU-minutes."]}}